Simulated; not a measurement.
{"formula": "TiNb4B6", "space_group": "Cmmm", "property": "optical response and colour of a metal", "method": {"name": "r²SCAN", "program": "dft", "known_error": "In our tests on 21 metals, its reflectance near 633 nm missed the measured one by 4 percentage points in the median, but by 19 to 28 in copper, TiN and AuAl₂, and in an earlier test by 38 in VN."}, "notes": ["The spectrum is that of independent particles, without local fields or spin–orbit coupling. The free electrons' damping isn't calculated, but taken as 0.1 eV. The transitions between bands are smeared by 0.1 eV, and their lifetimes, which would smooth peaks and dips, are left out.", "A reflectance is a flat surface's at normal incidence, and the colour is that of its mirror reflection in daylight. They and ε are means over polarisations. The film is free-standing and has that mean ε, and the sunlight is AM1.5G. The sphere is far smaller than the wavelength, and a value for a range is a mean over photon energy.", "The lowest plasmon is taken as the first energy at which ε₁ rises through zero with an ε₂ under 2, or under 5 if that zero is sharp. The strongest peak of energy loss can lie far higher. Over 8 eV ε₁ often grazes zero, so the plasmon can be many eV wide, and another zero could have counted. Its energy hasn't been tested against measurement."], "structure": {"cell": {"a": 3.132, "b": 22.729, "c": 3.289}, "sites": [["Ti", "2a", 0, 0, 0], ["Nb", "4i", 0, 0.3869, 0], ["Nb", "4j", 0, 0.1938, 0.5], ["B", "4i", 0, 0.2722, 0], ["B", "4j", 0, 0.0797, 0.5], ["B", "4j", 0, 0.4616, 0.5]], "relaxed_in": "r²SCAN", "starting_structure": "a calculated one from the Open Quantum Materials Database"}, "values": {"unscreened_plasma_energy_of_free_electrons_eV": 4.16, "least_unscreened_plasma_energy_over_polarisations_eV": 3.99, "polarisation_of_plasmon_and_onset": "along a", "lowest_plasmon_eV": 23.07, "interband_onset_eV": null, "reflectance_percent": {"450 nm": 46, "550 nm": 48, "633 nm": 52, "650 nm": 53}, "permittivity_at_633_nm": {"ε1": 1.5, "ε2": 20}, "interband_ε2": {"0.5 eV": 66, "0.75 eV": 45, "1 eV": 38, "1.25 eV": 32, "1.5 eV": 26, "2 eV": 19, "3 eV": 16, "5 eV": 14}, "colour_CIELAB": {"L*": 76, "a*": 2, "b*": 3, "C*": 3}, "sunlight_absorbed_by_an_opaque_piece_percent": 43, "daylight_through_a_10_nm_film_percent": 25, "width_of_hyperbolic_range_eV": 0.0, "absorption_of_a_small_sphere_in_water_um2_per_um3": {"400 to 700 nm": 13, "700 to 1350 nm": 4.9}, "mean_interband_ε2_from_800_to_2500_nm": 39}, "ground_state": {"method": "r²SCAN", "program": "dft", "energy_above_hull_meV_per_atom": 14, "magnetic_order": "none"}, "notes_on_the_results": {"notes": ["The free electrons' plasma energy is 4.16 eV (4.5 along a, 4.0 along b and 4.0 along c). The plasmon is given for light polarised along a, where the crystal conducts best. That polarisation's ε₁ first rises through zero at 1.84 eV, but with an ε₂ of 18 that is too damped to count as a plasmon. The lowest zero that is sharp, or has little loss, is the plasmon at 23.07 eV.", "For light polarised along a, the ε₂ of the transitions between bands is already over 1 at 0.3 eV, the lowest energy that is looked at, so no onset is given. A clear window, in which it stays under 1 just above the plasmon, is looked for only where the plasmon lies under 5 eV.", "At 633 nm, by axis, ε is 0.90 + 18i along a, −0.34 + 21i along b and 3.9 + 21i along c. Depending on the polarisation, it reflects 51% along a, 55% along b and 52% along c, a contrast of 4 points.", "The absorption of a small sphere of it in water has no strong, clear peak between 0.5 and 5 eV, but rises to 38 μm² per μm³ by 5 eV. The sphere's plasmon needs ε₁ near −3.5 and a small ε₂.", "From 0.73 eV to 1.99 eV, ε₁ is negative for one polarisation and positive for another, and that is the widest of several such stretches. But to count as hyperbolic it has to be larger in size than ε₂ in both, and no such range is 0.05 eV wide. Within that stretch it comes nearest at 1.69 eV, where ε is −2.5 + 20i along a, −0.99 + 27i along b and 2.9 + 24i along c."]}, "run_times": {"this_property": ["r²SCAN single point with independent-particle optics (11 atoms, 630 k-points, 65 empty bands): 47 min on 4 vCPUs (AMD EPYC)."]}}